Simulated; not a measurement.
{"formula": "Cu3N", "space_group": "Pm-3m", "property": "relaxed structure and ground state", "method": {"name": "rVV10", "program": "VASP 6.6.1", "in_general": "The crystal is relaxed with density functional theory in VASP, a plane-wave PAW code, using rVV10, a nonlocal van der Waals functional, with spin. DFT starts from a learned potential's guess (PET-MAD or PET-OMat) where that lies near the starting structure, and from the starting structure too where the guess goes far. A few collinear magnetic orders are tried wherever a moment survives, and the relaxation keeps the starting symmetry unless such an order lowers it. All this is at 0 K, for perfectly ordered crystals, without zero-point energy, spin–orbit coupling or a Hubbard U. VASP gives the energies, forces and stresses, and our own optimiser moves the atoms and the cell, with the stress corrected for the finite cutoff."}, "values": {"volume_Å3_per_atom": 14.29, "density_g_per_cm3": 5.95, "formation_energy_eV_per_atom": 0.289, "band_gap_eV": 0.33, "least_direct_gap_eV": 0.84, "magnetic_order": "none"}, "structure": {"cell": {"a": 3.852}, "sites": [["Cu", "3c", 0, 0.5, 0.5], ["N", "1b", 0.5, 0.5, 0.5]], "relaxed_in": "rVV10", "starting_structure": "a measured one from the Crystallography Open Database", "before_relaxation": {"space_group": "Pm-3m", "cell": {"a": 3.814}, "sites": [["Cu", "3c", 0, 0.5, 0.5], ["N", "1b", 0.5, 0.5, 0.5]]}}, "measured": ["Measured at an unlisted temperature: a = 3.814 Å (Zachwieja and Jacobs, Journal of the Less-Common Metals 161, 175, 1990; COD 1536894). The relaxed volume is 3.0% larger."], "notes_on_the_results": {"notes": ["Relaxed Cu₃N: space group Pm-3m, 4 atoms in the primitive cell, 14.29 Å³ per atom, 5.95 g/cm³", "Neighbours: Cu has 2 N at 1.93 Å (180° apart) and 8 Cu at 2.72 Å. N has 6 Cu at 1.93 Å [NCu₆ octahedron].", "Formation energy: 0.289 eV per atom, from fcc Cu (space group Fm-3m) and N₂ molecules.", "Magnetism: no moments survive from a start with parallel spins.", "Band gap (rVV10): 0.33 eV, indirect, from R to M. The least direct gap is 0.84 eV, at a point near k = (0.5, 0.5, 0.24). Here k is in the reciprocal axes of the conventional cell."]}, "run_times": {"this_calculation": ["VASP, rVV10 single point, 2 runs (4 atoms): 13 s (5×5×5 k-mesh, spin-polarised, light settings) and 17 s (500 k-points) on 16 vCPUs (AMD EPYC).", "The learned potential PET-OMat, finite-difference Hessian to precondition DFT's relaxation (4 atoms): 7 s on 4 vCPUs (Intel Xeon).", "VASP, rVV10 relaxation (4 atoms, 5×5×5 k-mesh, 3 steps): 27 s on 16 vCPUs (AMD EPYC).", "VASP, rVV10 single point with band energies (4 atoms, 500 k-points, bands at 99 k-points): 32 s on 16 vCPUs (AMD EPYC).", "Together these used 24 vCPU-minutes."]}}